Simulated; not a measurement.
{"series": "On bare bixbyite Y₂O₃(111), one Y atom takes 1 of an anionic ligand", "what_changes": "the ligand", "about": "These values are gathered from the members' own records, and the series may have further members that aren't given here. A pair of members is compared in the methods that have both. The methods disagree on it if two put it in opposite orders, each by more than any stated margin, and it's otherwise too close to tell if one is within that margin. Signs are counted likewise. A percentage is null where the mean size is within the margin. Agreement between methods doesn't show that they're right.", "quantities": [{"quantity": "the energy to take up the last ligand from its acid, in eV", "methods_and_checks": ["A model of a step in thermal atomic layer etching. Materials and reagents are varied systematically, so this pair needn't be a known or workable etch. Each value is the energy of its equation's right side less the left, so a large positive one is a very unfavourable step. What isn't in square brackets is a gas. Each gas is the one written molecule, though some would condense or form dimers, as those of Al and Ga do strongly. Plane-wave PAW DFT, with no zero-point terms. Learned potentials proposed the structures, r²SCAN+rVV10 converged them, and any other method is a single point on those. RPBE has no dispersion term, so can put a state that dispersion binds, as it does a large adsorbed molecule, far too high. This sort missed our check against whether acetylacetone etches oxide powders continuously, a little or not at all, which tests only an order. Over 9 cases, the energy of an atom's whole removal from one flat face in r²SCAN+rVV10 put 7 of 20 like pairs (35%) in the measured order, where the mark was 75% and chance gives 50%. So these energies alone don't tell which oxides an acid etches. No other acid was tested. Split afterwards, 4 of 6 pairs of one valence were right, but only 3 of the other 14. The likely reason is that these energies lack the entropy of the gas that is used up, and so favour a metal that takes more ligands. With two or more ligands on the atom, one search alone can miss a far lower form. "], "members": [{"member": "CF₃COO", "note": "[surface] + CF₃COOH → [Y with 1 CF₃COO, 1 H]. By a learned potential, the surface with 1 CF₃COO on its Y atom and 1 H on its O atoms is metastable by about 0.7 eV.", "r²SCAN+rVV10": -3.09, "HSE06-D3(BJ)": -3.06, "rev-vdW-DF2": -2.76, "RPBE": -2.0, "ωB97M-V": -3.21}, {"member": "CH₃COO", "note": "[surface] + CH₃COOH → [Y with 1 CH₃COO, 1 H]. With 1 CH₃COO, 1 of the surface's own O has changed site. That state's energy includes this, on which the methods can differ much. By a learned potential, the surface with 1 CH₃COO on its Y atom and 1 H on its O atoms is metastable by about 0.6 eV.", "r²SCAN+rVV10": -2.82, "HSE06-D3(BJ)": -2.76, "rev-vdW-DF2": -2.55, "RPBE": -1.81, "ωB97M-V": -2.94}, {"member": "HCOO", "note": "[surface] + HCOOH → [Y with 1 HCOO, 1 H]. By a learned potential, the surface with 1 HCOO on its Y atom and 1 H on its O atoms is metastable by about 0.7 eV.", "r²SCAN+rVV10": -2.78, "HSE06-D3(BJ)": -2.73, "rev-vdW-DF2": -2.48, "RPBE": -1.86, "ωB97M-V": -2.86}, {"member": "Me₂amd", "note": "[surface] + H(Me₂amd) → [Y with 1 Me₂amd, 1 H]. Me₂amd is N,N'-dimethylacetamidinate. By a learned potential, the surface with 1 Me₂amd on its Y atom and 1 H on its O atoms is metastable by about 0.4 eV.", "r²SCAN+rVV10": -2.13, "HSE06-D3(BJ)": -2.17, "rev-vdW-DF2": -1.82, "RPBE": -0.61, "ωB97M-V": -2.24}, {"member": "OCH₃", "note": "[surface] + CH₃OH → [Y with 1 OCH₃, 1 H]. With 1 OCH₃, 1 of the surface's own O has changed site. That state's energy includes this, on which the methods can differ much.", "r²SCAN+rVV10": -2.29, "HSE06-D3(BJ)": -2.21, "rev-vdW-DF2": -2.11, "RPBE": -1.56, "ωB97M-V": -2.39}, {"member": "SCH₃", "note": "[surface] + CH₃SH → [Y with 1 SCH₃, 1 H]. With 1 SCH₃, 1 of the surface's own O has changed site. That state's energy includes this, on which the methods can differ much. By a learned potential, the surface with 1 SCH₃ on its Y atom and 1 H on its O atoms is metastable by about 0.6 eV.", "r²SCAN+rVV10": -2.04, "HSE06-D3(BJ)": -2.16, "rev-vdW-DF2": -1.81, "RPBE": -1.23, "ωB97M-V": -2.1}, {"member": "acac", "note": "[surface] + Hacac → [Y with 1 acac, 1 H]. acac is acetylacetonate. By a learned potential, the surface with 1 acac on its Y atom and 1 H on its O atoms is metastable by about 0.3 eV.", "r²SCAN+rVV10": -3.22, "HSE06-D3(BJ)": -3.21, "rev-vdW-DF2": -2.82, "RPBE": -1.63, "ωB97M-V": -3.45}, {"member": "acnac", "note": "[surface] + Hacnac → [Y with 1 acnac, 1 H]. acnac is 4-iminopent-2-en-2-olate. By a learned potential, the surface with 1 acnac on its Y atom and 1 H on its O atoms is metastable by about 0.6 eV.", "r²SCAN+rVV10": -2.4, "HSE06-D3(BJ)": -2.42, "rev-vdW-DF2": -2.01, "RPBE": -0.69, "ωB97M-V": -2.59}, {"member": "dmae", "note": "[surface] + Hdmae → [Y with 1 dmae, 1 H]. With 1 dmae, 1 of the surface's own O has changed site. That state's energy includes this, on which the methods can differ much. dmae is 2-dimethylaminoethoxide.", "r²SCAN+rVV10": -3.03, "HSE06-D3(BJ)": -3.0, "rev-vdW-DF2": -2.74, "RPBE": -1.54, "ωB97M-V": -3.19}, {"member": "hfac", "note": "[surface] + Hhfac → [Y with 1 hfac, 1 H]. hfac is hexafluoroacetylacetonate. By a learned potential, the surface with 1 hfac on its Y atom and 1 H on its O atoms is metastable by about 0.5 eV.", "r²SCAN+rVV10": -3.72, "HSE06-D3(BJ)": -3.53, "rev-vdW-DF2": -3.17, "RPBE": -1.63, "ωB97M-V": -3.88}, {"member": "tfac", "note": "[surface] + Htfac → [Y with 1 tfac, 1 H]. tfac is trifluoroacetylacetonate. By a learned potential, the surface with 1 tfac on its Y atom and 1 H on its O atoms is metastable by about 0.3 eV.", "r²SCAN+rVV10": -3.46, "HSE06-D3(BJ)": -3.34, "rev-vdW-DF2": -2.95, "RPBE": -1.52, "ωB97M-V": -3.69}], "agreement": {"margin": 0.03, "all methods but RPBE": {"on_each_member's_sign": {"agree": 11, "disagree": 0}, "on_each_pair's_order": {"agree": 51, "disagree": 1, "too_close_to_tell": 3}}, "all methods": {"on_each_member's_sign": {"agree": 11, "disagree": 0}, "on_each_pair's_order": {"agree": 34, "disagree": 17, "too_close_to_tell": 4}}, "HSE06-D3(BJ) against r²SCAN+rVV10": {"on_each_member's_sign": {"agree": 11, "disagree": 0}, "on_each_pair's_order": {"agree": 53, "disagree": 0, "too_close_to_tell": 2}, "mean_difference": 0.0355, "mean_absolute_difference_as_percent_of_the_mean_size": 2.4, "mean_absolute_difference_in_changes_between_members_as_percent_of_their_mean_size": 14.4}, "rev-vdW-DF2 against r²SCAN+rVV10": {"on_each_member's_sign": {"agree": 11, "disagree": 0}, "on_each_pair's_order": {"agree": 52, "disagree": 1, "too_close_to_tell": 2}, "mean_difference": 0.342, "mean_absolute_difference_as_percent_of_the_mean_size": 12.1, "mean_absolute_difference_in_changes_between_members_as_percent_of_their_mean_size": 19.8}, "ωB97M-V against r²SCAN+rVV10": {"on_each_member's_sign": {"agree": 11, "disagree": 0}, "on_each_pair's_order": {"agree": 54, "disagree": 0, "too_close_to_tell": 1}, "mean_difference": -0.142, "mean_absolute_difference_as_percent_of_the_mean_size": 5.0, "mean_absolute_difference_in_changes_between_members_as_percent_of_their_mean_size": 10.3}, "RPBE against r²SCAN+rVV10": {"on_each_member's_sign": {"agree": 11, "disagree": 0}, "on_each_pair's_order": {"agree": 35, "disagree": 17, "too_close_to_tell": 3}, "mean_difference": 1.35, "mean_absolute_difference_as_percent_of_the_mean_size": 48.1, "mean_absolute_difference_in_changes_between_members_as_percent_of_their_mean_size": 84.2}}}]}